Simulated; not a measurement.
{"formula": "C15H17AgN2O2S", "space_group": "P-1", "property": "electric field gradients and quadrupole couplings", "method": {"name": "r²SCAN+rVV10", "program": "dft", "known_error": "In our tests on 74 crystals, 83 quadrupole couplings of various elements lay typically 10% from the measured ones, and within 25% four times in five, though small ones can be far off."}, "notes": ["The gradients are for atoms at rest. Vzz is the tensor's principal value of largest size. A coupling is the size of eQVzz/h, for the isotope's tabulated quadrupole moment Q (Stone, IAEA, INDC(NDS)-0833, 2021). A site's number counts its element's sites in the structure's order.", "Our tests had no ²H, and no ¹⁴N in a molecule. Where water or a CH₃, NH₃ or NH₄ group turns, a measured coupling is an average, and can be far smaller.", "The remaining notes are on the crystal's structure and ground state.", "r²SCAN+rVV10 puts Cu's and Ag's filled d levels too high, so such a compound's gap is typically 0.6 to 1.1 eV too narrow, and can close."], "caution": "Some of these results are doubtful; see the notes after them.", "structure": {"cell": {"a": 7.856, "b": 8.093, "c": 12.259, "alpha": 96.24, "beta": 95.49, "gamma": 108.18}, "sites": [["Ag", "1a", 0, 0, 0], ["Ag", "1d", 0.5, 0, 0], ["C", "2i", 0.0127, 0.5767, 0.1649], ["C", "2i", 0.0387, 0.2002, 0.4218], ["C", "2i", 0.1272, 0.7358, 0.874], ["C", "2i", 0.135, 0.5709, 0.8299], ["C", "2i", 0.159, 0.3934, 0.0765], ["C", "2i", 0.1623, 0.5596, 0.1191], ["C", "2i", 0.1551, 0.809, 0.5775], ["C", "2i", 0.1921, 0.7107, 0.4872], ["C", "2i", 0.2965, 0.5512, 0.7814], ["C", "2i", 0.3001, 0.9067, 0.6601], ["C", "2i", 0.3586, -0.002, 0.2664], ["C", "2i", 0.3651, 0.7072, 0.4758], ["C", "2i", 0.4029, 0.5996, 0.3799], ["C", "2i", 0.4948, 0.1922, 0.4423], ["C", "2i", 0.4777, 0.9058, 0.6505], ["O", "2i", 0.0854, 0.0375, 0.7669], ["O", "2i", 0.4132, 0.1766, 0.8213], ["N", "2i", 0.0172, 0.25, 0.079], ["N", "2i", 0.2716, 0.8913, 0.8774], ["H", "2i", 0.0076, 0.7058, 0.1961], ["H", "2i", 0.0548, 0.0717, 0.4251], ["H", "2i", 0.0912, 0.2441, 0.347], ["H", "2i", 0.1216, 0.2916, 0.4934], ["H", "2i", 0.08, 0.6333, 0.4244], ["H", "2i", 0.2696, 0.3719, 0.0369], ["H", "2i", 0.2796, 0.6719, 0.1154], ["H", "2i", 0.2442, 0.0387, 0.2862], ["H", "2i", 0.2839, 0.5608, 0.6928], ["H", "2i", 0.3219, 0.8566, 0.2661], ["H", "2i", 0.2787, 0.5173, 0.328], ["H", "2i", 0.3101, 0.4234, 0.7912], ["H", "2i", 0.3585, 0.1915, 0.4502], ["H", "2i", 0.3806, 0.0214, 0.1817], ["H", "2i", 0.4202, 0.6552, 0.8199], ["H", "2i", 0.4869, 0.6833, 0.328], ["H", "2i", 0.5234, 0.4858, 0.5918], ["S", "2i", 0.2619, 0.0163, 0.7854]], "relaxed_in": "r²SCAN+rVV10", "starting_structure": "a measured one from the Crystallography Open Database"}, "values": {"sites": {"Ag1": {"Vzz_1e21_V_per_m2": -25.2, "asymmetry": 0.29}, "Ag2": {"Vzz_1e21_V_per_m2": -22.9, "asymmetry": 0.09}, "C1": {"Vzz_1e21_V_per_m2": 3.72, "asymmetry": 0.06}, "C2": {"Vzz_1e21_V_per_m2": 0.98, "asymmetry": 0.36}, "C3": {"Vzz_1e21_V_per_m2": -1.97, "asymmetry": 0.59}, "C4": {"Vzz_1e21_V_per_m2": 2.84, "asymmetry": 0.24}, "C5": {"Vzz_1e21_V_per_m2": -2.61, "asymmetry": 0.99}, "C6": {"Vzz_1e21_V_per_m2": 2.96, "asymmetry": 0.04}, "C7": {"Vzz_1e21_V_per_m2": 2.98, "asymmetry": 0.27}, "C8": {"Vzz_1e21_V_per_m2": 2.22, "asymmetry": 0.38}, "C9": {"Vzz_1e21_V_per_m2": 1.03, "asymmetry": 0.66}, "C10": {"Vzz_1e21_V_per_m2": -1.63, "asymmetry": 0.62}, "C11": {"Vzz_1e21_V_per_m2": 0.99, "asymmetry": 0.8}, "C12": {"Vzz_1e21_V_per_m2": 3.54, "asymmetry": 0.27}, "C13": {"Vzz_1e21_V_per_m2": 0.8, "asymmetry": 0.33}, "C14": {"Vzz_1e21_V_per_m2": 2.32, "asymmetry": 0.27}, "C15": {"Vzz_1e21_V_per_m2": 3.03, "asymmetry": 0.29}, "O1": {"Vzz_1e21_V_per_m2": 11.6, "asymmetry": 0.11, "isotope": "17O", "quadrupole_coupling_size_MHz": 7.16, "highest_NQR_line_MHz": 2.14}, "O2": {"Vzz_1e21_V_per_m2": 12.4, "asymmetry": 0.02, "isotope": "17O", "quadrupole_coupling_size_MHz": 7.7, "highest_NQR_line_MHz": 2.31}, "N1": {"Vzz_1e21_V_per_m2": -5.51, "asymmetry": 0.01, "Vzz_axis": "at 57° to its shortest bond (to C)", "isotope": "14N", "quadrupole_coupling_size_MHz": 2.72, "highest_NQR_line_MHz": 2.05}, "N2": {"Vzz_1e21_V_per_m2": -9.73, "asymmetry": 0.57, "Vzz_axis": "at 86° to its shortest bond (to C)", "isotope": "14N", "quadrupole_coupling_size_MHz": 4.81, "highest_NQR_line_MHz": 4.29}, "H1": {"Vzz_1e21_V_per_m2": 2.7, "asymmetry": 0.05, "isotope": "2H", "quadrupole_coupling_size_MHz": 0.187, "highest_NQR_line_MHz": 0.142}, "H2": {"Vzz_1e21_V_per_m2": 2.79, "asymmetry": 0.04, "isotope": "2H", "quadrupole_coupling_size_MHz": 0.193, "highest_NQR_line_MHz": 0.147}, "H3": {"Vzz_1e21_V_per_m2": 2.82, "asymmetry": 0.04, "isotope": "2H", "quadrupole_coupling_size_MHz": 0.195, "highest_NQR_line_MHz": 0.148}, "H4": {"Vzz_1e21_V_per_m2": 2.78, "asymmetry": 0.06, "isotope": "2H", "quadrupole_coupling_size_MHz": 0.192, "highest_NQR_line_MHz": 0.147}, "H5": {"Vzz_1e21_V_per_m2": 2.85, "asymmetry": 0.09, "isotope": "2H", "quadrupole_coupling_size_MHz": 0.197, "highest_NQR_line_MHz": 0.152}, "H6": {"Vzz_1e21_V_per_m2": 2.81, "asymmetry": 0.08, "isotope": "2H", "quadrupole_coupling_size_MHz": 0.194, "highest_NQR_line_MHz": 0.15}, "H7": {"Vzz_1e21_V_per_m2": 2.81, "asymmetry": 0.07, "isotope": "2H", "quadrupole_coupling_size_MHz": 0.194, "highest_NQR_line_MHz": 0.149}, "H8": {"Vzz_1e21_V_per_m2": 2.79, "asymmetry": 0.04, "isotope": "2H", "quadrupole_coupling_size_MHz": 0.193, "highest_NQR_line_MHz": 0.147}, "H9": {"Vzz_1e21_V_per_m2": 2.77, "asymmetry": 0.03, "isotope": "2H", "quadrupole_coupling_size_MHz": 0.191, "highest_NQR_line_MHz": 0.145}, "H10": {"Vzz_1e21_V_per_m2": 2.85, "asymmetry": 0.04, "isotope": "2H", "quadrupole_coupling_size_MHz": 0.197, "highest_NQR_line_MHz": 0.15}, "H11": {"Vzz_1e21_V_per_m2": 2.85, "asymmetry": 0.04, "isotope": "2H", "quadrupole_coupling_size_MHz": 0.197, "highest_NQR_line_MHz": 0.149}, "H12": {"Vzz_1e21_V_per_m2": 2.71, "asymmetry": 0.04, "isotope": "2H", "quadrupole_coupling_size_MHz": 0.187, "highest_NQR_line_MHz": 0.142}, "H13": {"Vzz_1e21_V_per_m2": 2.9, "asymmetry": 0.09, "isotope": "2H", "quadrupole_coupling_size_MHz": 0.2, "highest_NQR_line_MHz": 0.155}, "H14": {"Vzz_1e21_V_per_m2": 2.78, "asymmetry": 0.03, "isotope": "2H", "quadrupole_coupling_size_MHz": 0.192, "highest_NQR_line_MHz": 0.146}, "H15": {"Vzz_1e21_V_per_m2": 2.81, "asymmetry": 0.03, "isotope": "2H", "quadrupole_coupling_size_MHz": 0.195, "highest_NQR_line_MHz": 0.147}, "H16": {"Vzz_1e21_V_per_m2": 2.69, "asymmetry": 0.02, "isotope": "2H", "quadrupole_coupling_size_MHz": 0.186, "highest_NQR_line_MHz": 0.141}, "H17": {"Vzz_1e21_V_per_m2": 2.78, "asymmetry": 0.03, "isotope": "2H", "quadrupole_coupling_size_MHz": 0.192, "highest_NQR_line_MHz": 0.146}, "S": {"Vzz_1e21_V_per_m2": 2.01, "asymmetry": 0.31, "isotope": "33S", "quadrupole_coupling_size_MHz": 3.37, "highest_NQR_line_MHz": 1.71}}}, "ground_state": {"method": "r²SCAN+rVV10", "program": "dft", "energy_above_hull_meV_per_atom": 203, "magnetic_order": "none"}, "notes_on_the_results": {"notes": ["By Löwdin's projections, N1's p orbital along the axis of Vzz holds 1.53 electrons, and the two across it 1.21 each on average; N2's p orbital along the axis of Vzz holds 1.73 electrons, and the two across it 1.29 each on average. These counts move charge from anions to cations, so they compare only between sites with like neighbours, and to about 0.03 electron. In our tests such counts followed large changes of a gradient, but not always those of about 10%.", "Where the asymmetry is near 1, Vzz's sign and axis say little.", "The remaining notes are on the crystal's structure and ground state.", "Its volume ends 7% smaller than in the measured structure from which it began. The calculation leaves out thermal and zero-point expansion."]}, "run_times": {"this_property": ["r²SCAN+rVV10 single point with electric field gradients (76 atoms, 64 k-points): 38 s on 16 vCPUs (AMD EPYC).", "r²SCAN+rVV10 single point (76 atoms, 64 k-points): 61 s on 16 vCPUs (AMD EPYC).", "Together these used 26 vCPU-minutes."]}}